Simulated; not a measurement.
{"formula": "CdP2", "space_group": "P4_32_12", "property": "point defect", "of": {"defect": "O on P's site", "site": ["P", "8b", 0.0202, 0.0231, 0.626]}, "method": {"name": "r²SCAN supercell at one k-point, searched from several starting structures in PBEsol, corrected for its size, and set against HSE06's band edges", "program": "VASP 6.6.1, with our DFT code for the band edges and the permittivity, and pydefect 0.10.1 for the correction", "known_error": "Twenty donors' levels were 0.15 eV from measured ones on average, but the seven deeper than 0.1 eV were 0.4 off and the worst 1.4; formation energies were 0.5 eV off for Schottky and Frenkel pairs, nearly all in halides, and a like calculation of neutral oxygen vacancies was 0.8 eV off."}, "notes": ["Charges from +1 to −1 were calculated, in a supercell of 96 atoms whose images lie 10.6 Å apart. There, at one mean-value k-point, away from Γ, VASP relaxed eleven defect structures with PBEsol, and then, with r²SCAN, the best at each charge that the defect held. A relaxation stops, often at its first step in the second functional, once it is predicted to gain under 4 meV more in the first or 8 meV in the second, and that gain is counted. One that runs out of steps may have up to 50 meV left. The size correction (after Kumagai and Oba) uses a static permittivity of 10.4 to 10.8 by axis. Of two sites it is on the one that is lowest at a charge of +1, by 0.27 eV in PBEsol. Its other charges were started only there, and on another site its levels may differ.", "O₂ is taken as no richer than at 1000 K and 1 bar, and all else is at 0 K.", "Only the nearest neighbours are listed, so longer bonds may be left out.", "The remaining notes are on the crystal's structure and ground state.", "The gap in r²SCAN is typically 20 to 30% too narrow, by our tests."], "values": {"host_band_gap_eV": 2.14, "stable_charges": [1, -1], "further_charges_may_be_stable": true, "transition_levels": [{"charges": "+1/-1", "above_valence_band_eV": 1.01, "below_conduction_band_eV": 1.13}], "formation_energy_with_fermi_level_at_valence_band_top_eV": {"+1": 1.38, "0": 2.42, "-1": 3.4}, "formation_energy_with_fermi_level_in_mid_gap_eV": 2.33, "growth_for_these_energies": {"favours_the_defect": "most", "chemical_potentials_from_elements_at_0_K_eV": {"O": -3.25, "P": -0.27}, "in_equilibrium_with": ["solid Cd₃P₂ from the Materials Project", "solid Cd₂P₂O₇ from the Materials Project"]}, "capture_of_a_carrier": {"charge_before": 1, "captures": "electron", "zero_phonon_line_eV": 1.1, "relaxation_energy_eV": 0.77, "mean_phonon_energy_meV": 7, "huang_rhys_factor": 104.6, "classical_barrier_to_nonradiative_capture_eV": 0.03, "emission_peak_if_radiative_eV": null, "emission_width_at_300_K_eV": null}}, "structure": {"cell": {"a": 5.317, "c": 19.838}, "sites": [["Cd", "8b", 0.1264, 0.3477, 0.2016], ["P", "8b", 0.0202, 0.0231, 0.626], ["P", "8b", 0.1925, 0.7147, 0.4348]], "relaxed_in": "r²SCAN", "starting_structure": "a calculated one from the Materials Project"}, "ground_state": {"method": "r²SCAN", "program": "our DFT code", "energy_above_hull_meV_per_atom": 0, "magnetic_order": "none"}, "notes_on_the_results": {"notes": ["Aligned by the mean electrostatic potential, HSE06's valence-band top lies 0.28 eV below r²SCAN's, and its conduction-band bottom 0.20 eV above r²SCAN's, whose gap is 1.67 eV with the supercell's settings. Unless it is said below, a deep level stays put while those edges move, so its depth changes by that edge's shift.", "The level (+1/−1) takes more than one electron at once, but there the charge 0 lies 0.03 eV higher, so near that a negative U isn't shown.", "At a charge of +1, it has 2 P at 1.70 to 1.74 Å, where P had 2 P at 2.17 to 2.22 Å and 2 Cd at 2.60 Å (of which 2 Cd are now 3.24 to 3.28 Å away), and lies 0.4 Å off the site. At a charge of −1, it has 1 P at 1.61 Å and 2 Cd at 2.37 Å, where P had 2 P at 2.17 to 2.22 Å and 2 Cd at 2.60 Å (of which 1 P is now 2.95 Å away), and lies 0.9 Å off the site.", "At a charge of +1 the defect can capture an electron from the conduction-band bottom, which frees 1.10 eV. The atoms then move, by 11.3 amu^½ Å in mass-weighted distance, and give 0.77 eV to phonons, so the emission peaks at 0.33 eV. By the forces that set off that motion, the phonons' mean energy is 7 meV, and so the Huang–Rhys factor is 105. That makes the band 0.18 eV wide at half its height in the cold, and 0.47 eV at 300 K. The two states' parabolas cross 0.03 eV up, which is the classical barrier to capture without light. Any error in HSE06's gap passes into these energies. This capture is at the level (+1/0), 1.04 eV above the valence-band top and 1.10 eV below the conduction-band bottom. That isn't among the levels above, since the state at a charge of 0 misses being stable by 0.03 eV where it comes nearest. In that state, with one unpaired electron and 51% of the atoms' spin on one P, it has 1 P at 1.62 Å and 2 Cd at 2.45 Å, where P had 2 P at 2.17 to 2.22 Å and 2 Cd at 2.60 Å (of which 1 P is now 2.84 Å away), and lies 0.6 Å off the site. Stiff modes rule the phonons' mean energy, so the Huang–Rhys factor is a lower bound. By these energies so much of what the capture frees goes to phonons that it would hardly give light, so its peak and width are only for information. In our tests in GaN, this method's emission peaks were 0.15 to 0.9 eV too low."]}, "run_times": {"this_property": ["Our DFT code, r²SCAN single point (24 atoms, 18 k-points): 18 s on 4 vCPUs (AMD EPYC).", "Our DFT code, HSE06 single point with band energies (24 atoms, 18 k-points, bands at 4 k-points): 2.9 min on 16 vCPUs (AMD EPYC).", "Our DFT code, r²SCAN single point with band energies (24 atoms, 36 k-points, bands at 4 k-points): 22 s on 4 vCPUs (AMD EPYC).", "Our DFT code, r²SCAN DFPT Γ-point phonons, permittivity and Born charges with their ground state (24 atoms, 32 k-points, further k-points of its own for the field's response): 2.2 min on 16 vCPUs (AMD EPYC).", "pydefect, finite-size charge corrections, 11 runs: 2 to 3 s each on 4 vCPUs (AMD EPYC), summing to 32 s.", "Its runs, timed or not, include those on the perfect crystal, and any on an element, but not those behind its hull of competing phases."]}}